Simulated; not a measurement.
{"material": "amorphous Al₀.₇Sr₀.₃O₁.₃₅ on 4H-SiC", "family": "amorphous insulators on GaN and silicon carbide", "design": {"channel": "4H-SiC", "host": "Al", "guest": "Sr", "share": 0.3, "nitrogen": 0}, "what": "one cell of amorphous Al₀.₇Sr₀.₃O₁.₃₅", "formula": "Al34Sr15O66", "method": "Quenched from the melt with the learned potential PET-MAD, which also gave the vibrations, and relaxed with its cell in r²SCAN (our DFT code). The gap with vibrations is from one snapshot, so its difference from the gap at rest is noisy. A gap is at Γ. It passes over one filled level for every 20 anions, and up to as many empty ones that are spread over fewer than ten atoms. Our DFT code is version 0.2.0, and VASP is version 6.6.1, in our patched build r10. PET-MAD gives forces in two ways, as the gradient of its energy and by a quicker direct prediction, which needn't agree with it. This cell was quenched with the gradient, and the glasses in the method's own check against measurements with the direct forces. The optical permittivity is from r²SCAN in VASP.", "check_against_measurements": {"summary": "Barriers for holes were compared with 18 photoemission values from three groups, mostly of simple oxides on GaN. A change of insulator within one group's values was 0.63 eV off, against 1.03 eV for predicting no change, but among the metal oxides alone it was hardly better than predicting no change. Barriers for electrons failed the same check (1.6 eV off, no better than no change), and oxynitrides, the interface's own dipole and the other properties are unchecked.", "properties": {"barrier for holes": {"bar": "missed, with an error in a change of 0.63 eV, where 0.5 was allowed and predicting no change gives 1.03", "least_change_taken_as_resolved": "0.65 eV"}}, "failed": {"barrier for electrons": "an error in a change of 1.63 eV, against a bar of 0.50 and 1.60 for predicting no change"}}, "known_limit": "Against 12 measured cases on GaN and SiC, ten of this method's conduction edges were within about 0.8 eV, as often high as low. MgO's was about 3 eV too low, and that of an oxide of Al and Ti 1.5 eV too high. So a change in the barrier for electrons between insulators was no better than predicting none.", "caveats": ["By our own rule, a cell is partly crystallised if its cations' strongest Bragg peak is over half a perfect crystal's. Glassy ones have 0.15 to 0.4 of it, and some lie between.", "The hybrid's gaps of these glasses can miss those of real films by about 2 eV either way. Silica's is 9.9 eV against a measured 8.9 (Afanas'ev and Stesmans, 2000), and MgO's barriers on GaN are 2.3 eV for holes and 0.1 for electrons, against a measured 1.2 and 2.8 (Supardan and colleagues, 2019)."], "quench_ps": 13.8, "partly_crystallised": false, "density_g_cm3": 3.309, "optical_permittivity_zz": 2.665, "gap_ev": {"r2scan": 4.127, "hse06": 5.155, "dielectric_dependent_pbe0": 7.091, "dielectric_dependent_pbe0_with_vibrations": 6.715}, "cations": {"Al": {"anions_around": 4.059, "median_bond_angstrom": 1.763}, "Sr": {"anions_around": 6.533, "median_bond_angstrom": 2.604}}, "largest_force_left_ev_angstrom": 0.021, "structure_from_learned_potential": {"lattice_angstrom": [[11.839, 0.0, 0.0], [0.0, 11.839, 0.0], [0.0, 0.0, 11.839]], "sites_fractional": [["O", 0.4213, 0.289, 0.5447], ["O", 0.923, 0.3054, 0.3593], ["O", 0.3036, 0.4872, 0.1965], ["O", 0.2872, 0.7016, 0.5931], ["Al", 0.1626, 0.1692, 0.5166], ["O", 0.3404, 0.4562, 0.9539], ["O", 0.5928, 0.2192, 0.707], ["Al", 0.1407, 0.971, 0.1047], ["Al", 0.8331, 0.6047, 0.0171], ["Al", 0.2909, 0.9849, 0.3463], ["O", 0.7199, 0.0669, 0.8548], ["Al", 0.6703, 0.0586, 0.9949], ["Al", 0.0043, 0.6284, 0.3864], ["Sr", 0.0472, 0.8916, 0.5572], ["Al", 0.6282, 0.5103, 0.6509], ["O", 0.8276, 0.7264, 0.096], ["Al", 0.7883, 0.9255, 0.6381], ["Sr", 0.3983, 0.0675, 0.0699], ["Al", 0.8803, 0.3691, 0.712], ["Al", 0.2163, 0.1547, 0.7822], ["O", 0.6646, 0.7683, 0.3759], ["O", 0.3058, 0.0536, 0.855], ["O", 0.9552, 0.5258, 0.0253], ["O", 0.5921, 0.4917, 0.8029], ["Al", 0.238, 0.7366, 0.453], ["Al", 0.0613, 0.3546, 0.3744], ["O", 0.0709, 0.4989, 0.3655], ["O", 0.8341, 0.9019, 0.4968], ["O", 0.1002, 0.2986, 0.2328], ["O", 0.7781, 0.4734, 0.6668], ["O", 0.9216, 0.292, 0.0899], ["Al", 0.95, 0.2443, 0.2219], ["O", 0.1802, 0.8861, 0.7205], ["Sr", 0.1711, 0.4938, 0.5932], ["Sr", 0.6182, 0.7667, 0.1218], ["O", 0.5101, 0.3893, 0.0959], ["Sr", 0.4949, 0.731, 0.5039], ["Al", 0.3646, 0.4068, 0.0893], ["O", 0.3046, 0.2686, 0.1084], ["O", 0.6952, 0.5409, 0.0473], ["O", 0.9768, 0.4411, 0.6174], ["O", 0.6611, 0.6154, 0.5453], ["O", 0.9186, 0.1089, 0.2642], ["O", 0.846, 0.2187, 0.6798], ["Al", 0.9297, 0.7867, 0.1798], ["Sr", 0.4935, 0.3096, 0.8676], ["O", 0.6128, 0.1857, 0.4497], ["O", 0.0077, 0.6879, 0.2519], ["O", 0.5159, 0.5971, 0.2033], ["O", 0.6948, 0.0367, 0.6206], ["Sr", 0.3968, 0.6004, 0.8172], ["Sr", 0.8279, 0.1192, 0.4524], ["Al", 0.1563, 0.2509, 0.095], ["Sr", 0.9442, 0.9989, 0.9155], ["O", 0.7842, 0.6285, 0.8754], ["Sr", 0.0953, 0.7066, 0.8311], ["O", 0.0007, 0.9153, 0.1325], ["O", 0.4392, 0.8757, 0.6417], ["O", 0.0671, 0.1387, 0.7941], ["O", 0.5927, 0.1868, 0.017], ["Al", 0.6282, 0.4945, 0.1786], ["Al", 0.9633, 0.3812, 0.9825], ["O", 0.2383, 0.137, 0.6374], ["Al", 0.31, 0.8178, 0.6807], ["O", 0.7372, 0.8173, 0.7235], ["O", 0.1886, 0.521, 0.7957], ["O", 0.6078, 0.3969, 0.5484], ["O", 0.0962, 0.6984, 0.4758], ["O", 0.2738, 0.285, 0.821], ["O", 0.0243, 0.1186, 0.5438], ["O", 0.713, 0.5513, 0.2977], ["Sr", 0.4099, 0.0613, 0.5771], ["O", 0.5662, 0.9525, 0.0147], ["Al", 0.9722, 0.1235, 0.6836], ["Al", 0.8772, 0.9984, 0.1829], ["Al", 0.4599, 0.4332, 0.5242], ["Al", 0.2178, 0.4055, 0.8825], ["O", 0.9118, 0.3641, 0.8506], ["O", 0.4637, 0.5368, 0.6273], ["Al", 0.8862, 0.5626, 0.6067], ["Al", 0.6457, 0.5824, 0.9072], ["O", 0.6833, 0.0094, 0.3316], ["Al", 0.3959, 0.5665, 0.284], ["O", 0.5095, 0.1748, 0.2326], ["Al", 0.7158, 0.1363, 0.727], ["O", 0.5551, 0.6947, 0.9242], ["O", 0.9329, 0.6757, 0.6876], ["O", 0.6803, 0.3515, 0.2114], ["Al", 0.7488, 0.8863, 0.3756], ["Sr", 0.334, 0.281, 0.33], ["O", 0.1672, 0.8975, 0.9772], ["Al", 0.5658, 0.2572, 0.5678], ["O", 0.8458, 0.8757, 0.2651], ["O", 0.3339, 0.7965, 0.8304], ["Sr", 0.7424, 0.383, 0.3933], ["O", 0.9112, 0.9888, 0.6974], ["O", 0.9356, 0.8047, 0.8801], ["Sr", 0.5588, 0.8735, 0.8219], ["O", 0.1594, 0.313, 0.4742], ["Al", 0.7265, 0.6396, 0.414], ["O", 0.7943, 0.0264, 0.0687], ["O", 0.4243, 0.4646, 0.3889], ["O", 0.1195, 0.3638, 0.9946], ["Al", 0.5842, 0.2667, 0.1417], ["Al", 0.5608, 0.0889, 0.3436], ["Al", 0.8426, 0.7382, 0.7914], ["O", 0.8722, 0.6087, 0.4594], ["O", 0.2381, 0.8835, 0.4422], ["O", 0.1178, 0.1134, 0.0689], ["Sr", 0.1073, 0.527, 0.1645], ["O", 0.2553, 0.9706, 0.2016], ["O", 0.239, 0.1116, 0.4044], ["O", 0.3342, 0.6788, 0.358], ["O", 0.4396, 0.0075, 0.3763], ["Al", 0.246, 0.9189, 0.8572]]}, "structure_after_r2scan": {"lattice_angstrom": [[11.706, -0.224, -0.024], [-0.224, 12.004, 0.112], [-0.024, 0.112, 11.746]], "sites_fractional": [["O", 0.425, 0.2825, 0.5328], ["O", 0.9257, 0.2984, 0.3586], ["O", 0.3002, 0.4938, 0.187], ["O", 0.2863, 0.7009, 0.5985], ["Al", 0.1657, 0.1705, 0.5164], ["O", 0.3491, 0.4542, 0.9474], ["O", 0.5924, 0.2192, 0.7016], ["Al", 0.1418, 0.9762, 0.1094], ["Al", 0.8341, 0.6044, 0.0157], ["Al", 0.2898, 0.9873, 0.3532], ["O", 0.7111, 0.0682, 0.8547], ["Al", 0.6697, 0.0634, 0.9981], ["Al", 0.0033, 0.624, 0.3851], ["Sr", 0.043, 0.8889, 0.5597], ["Al", 0.6264, 0.5085, 0.6505], ["O", 0.8301, 0.7247, 0.0926], ["Al", 0.7821, 0.9272, 0.6392], ["Sr", 0.3996, 0.0693, 0.0705], ["Al", 0.8801, 0.3676, 0.7081], ["Al", 0.2197, 0.1525, 0.7823], ["O", 0.6587, 0.7671, 0.3775], ["O", 0.3107, 0.0512, 0.8502], ["O", 0.9564, 0.5268, 0.0177], ["O", 0.5889, 0.4946, 0.8021], ["Al", 0.2365, 0.7356, 0.4556], ["Al", 0.0655, 0.3536, 0.3712], ["O", 0.0655, 0.4969, 0.3599], ["O", 0.8291, 0.904, 0.4981], ["O", 0.103, 0.298, 0.2314], ["O", 0.7765, 0.469, 0.6672], ["O", 0.919, 0.2949, 0.0908], ["Al", 0.9511, 0.2411, 0.2209], ["O", 0.1795, 0.8851, 0.7204], ["Sr", 0.1769, 0.4953, 0.588], ["Sr", 0.618, 0.7666, 0.1212], ["O", 0.5119, 0.3913, 0.1039], ["Sr", 0.4939, 0.7304, 0.5112], ["Al", 0.3667, 0.4117, 0.0877], ["O", 0.3074, 0.2727, 0.1069], ["O", 0.6938, 0.5409, 0.0474], ["O", 0.9761, 0.4452, 0.6132], ["O", 0.6617, 0.6197, 0.5522], ["O", 0.9205, 0.1055, 0.2636], ["O", 0.8457, 0.2177, 0.6765], ["Al", 0.9278, 0.7876, 0.1817], ["Sr", 0.4963, 0.3107, 0.8666], ["O", 0.6253, 0.1894, 0.4481], ["O", 0.0076, 0.6906, 0.2525], ["O", 0.5138, 0.5982, 0.2007], ["O", 0.6846, 0.0318, 0.6237], ["Sr", 0.3969, 0.6022, 0.811], ["Sr", 0.8306, 0.12, 0.451], ["Al", 0.1579, 0.2533, 0.0939], ["Sr", 0.9491, 0.9915, 0.9158], ["O", 0.7849, 0.6276, 0.8729], ["Sr", 0.0945, 0.6929, 0.8291], ["O", 0.0002, 0.9172, 0.1359], ["O", 0.4413, 0.8724, 0.6481], ["O", 0.0689, 0.1364, 0.7952], ["O", 0.5969, 0.191, 0.0207], ["Al", 0.6246, 0.4953, 0.1811], ["Al", 0.9635, 0.3823, 0.9805], ["O", 0.2434, 0.1386, 0.6372], ["Al", 0.3076, 0.8167, 0.6848], ["O", 0.736, 0.8171, 0.7269], ["O", 0.1901, 0.515, 0.7922], ["O", 0.6081, 0.4013, 0.5422], ["O", 0.0948, 0.6902, 0.4797], ["O", 0.2766, 0.2822, 0.8236], ["O", 0.0251, 0.12, 0.545], ["O", 0.7073, 0.5557, 0.3], ["Sr", 0.4181, 0.0602, 0.5919], ["O", 0.563, 0.9561, 0.0205], ["Al", 0.9719, 0.1247, 0.6842], ["Al", 0.8772, 0.9966, 0.1825], ["Al", 0.4579, 0.4283, 0.5176], ["Al", 0.2219, 0.4017, 0.8798], ["O", 0.9148, 0.3618, 0.847], ["O", 0.4577, 0.5271, 0.6229], ["Al", 0.8851, 0.5627, 0.6066], ["Al", 0.6437, 0.5841, 0.9074], ["O", 0.6807, 0.0088, 0.3327], ["Al", 0.3915, 0.5687, 0.2822], ["O", 0.5107, 0.1744, 0.235], ["Al", 0.7119, 0.135, 0.7242], ["O", 0.5568, 0.6953, 0.9227], ["O", 0.9309, 0.6776, 0.684], ["O", 0.6837, 0.3567, 0.2166], ["Al", 0.7434, 0.887, 0.3756], ["Sr", 0.3368, 0.275, 0.3261], ["O", 0.1694, 0.9048, 0.9835], ["Al", 0.5704, 0.2603, 0.5603], ["O", 0.8383, 0.8725, 0.2625], ["O", 0.3255, 0.7929, 0.8365], ["Sr", 0.7571, 0.392, 0.3953], ["O", 0.9059, 0.992, 0.6991], ["O", 0.9437, 0.8014, 0.8755], ["Sr", 0.5613, 0.8766, 0.8273], ["O", 0.1642, 0.3138, 0.4726], ["Al", 0.7219, 0.6416, 0.416], ["O", 0.7964, 0.0258, 0.0657], ["O", 0.4155, 0.4629, 0.3839], ["O", 0.1209, 0.3655, 0.9937], ["Al", 0.5877, 0.27, 0.1455], ["Al", 0.563, 0.0911, 0.3478], ["Al", 0.8436, 0.7385, 0.7885], ["O", 0.8688, 0.6053, 0.4575], ["O", 0.2353, 0.8804, 0.4454], ["O", 0.1189, 0.1158, 0.0714], ["Sr", 0.1063, 0.5347, 0.1597], ["O", 0.2575, 0.9732, 0.2066], ["O", 0.2323, 0.11, 0.4025], ["O", 0.3311, 0.6752, 0.3622], ["O", 0.4385, 0.0129, 0.3883], ["Al", 0.2449, 0.9172, 0.8591]]}, "run_times": ["r²SCAN and HSE06 on the channel's crystal in our DFT code (8 atoms): 8 s on 16 vCPUs (Intel Xeon).", "melt and quench of the insulator on the channel with PET-MAD, 10 runs (288 atoms): 1,109 to 3,029 s each on 16 vCPUs (AMD EPYC, Intel Xeon).", "r²SCAN relaxation of the stack in our DFT code, 10 runs (384 atoms): 246 to 637 s each on 16 vCPUs (Intel Xeon).", "melt, quench and vibrations of the glass with PET-MAD, on its energy's gradient, 6 runs (115 atoms): 2,041 to 3,637 s each on 4 vCPUs (Intel Xeon).", "r²SCAN relaxation of the glass in our DFT code, 6 runs (115 atoms): 124 to 394 s each on 16 vCPUs (AMD EPYC, Intel Xeon).", "levels of the glass in our DFT code, once with HSE06 and twice with dielectric-dependent PBE0, 6 runs (115 atoms): 191 to 567 s each on 16 vCPUs (AMD EPYC, Intel Xeon)."]}